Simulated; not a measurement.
{"formula": "CaIrPtGe2", "space_group": "I-4m2", "property": "optical response and colour of a metal", "method": {"name": "r²SCAN", "program": "dft", "known_error": "In our tests on 21 metals, its reflectance near 633 nm missed the measured one by 4 percentage points in the median, but by 19 to 28 in copper, TiN and AuAl₂, and in an earlier test by 38 in VN."}, "notes": ["The spectrum is that of independent particles, without local fields or spin–orbit coupling. The free electrons' damping isn't calculated, but taken as 0.1 eV. The transitions between bands are smeared by 0.1 eV, and their lifetimes, which would smooth peaks and dips, are left out.", "A reflectance is a flat surface's at normal incidence, and the colour is that of its mirror reflection in daylight. They and ε are means over polarisations. The film is free-standing and has that mean ε, and the sunlight is AM1.5G. The sphere is far smaller than the wavelength, and a value for a range is a mean over photon energy.", "The lowest plasmon is taken as the first energy at which ε₁ rises through zero with an ε₂ under 2, or under 5 if that zero is sharp. The strongest peak of energy loss can lie far higher. Over 8 eV ε₁ often grazes zero, so the plasmon can be many eV wide, and another zero could have counted. Its energy hasn't been tested against measurement."], "caution": "The crystal's structure or ground state is in some doubt; see the notes after the results.", "structure": {"cell": {"a": 4.116, "c": 10.673}, "sites": [["Ca", "2a", 0, 0, 0], ["Ir", "2c", 0, 0.5, 0.25], ["Pt", "2d", 0, 0.5, 0.75], ["Ge", "4e", 0, 0, 0.3806]], "relaxed_in": "r²SCAN", "starting_structure": "a calculated one from the Alexandria database"}, "values": {"unscreened_plasma_energy_of_free_electrons_eV": 4.05, "least_unscreened_plasma_energy_over_polarisations_eV": 3.71, "polarisation_of_plasmon_and_onset": "along c", "lowest_plasmon_eV": 15.04, "interband_onset_eV": null, "reflectance_percent": {"450 nm": 44, "550 nm": 48, "633 nm": 54, "650 nm": 55}, "permittivity_at_633_nm": {"ε1": -0.21, "ε2": 18}, "interband_ε2": {"0.5 eV": 27, "0.75 eV": 34, "1 eV": 28, "1.25 eV": 23, "1.5 eV": 18, "2 eV": 17, "3 eV": 11, "5 eV": 6.9}, "plasmonic_quality_−ε1/ε2_at_633_nm": 0.01, "colour_CIELAB": {"L*": 75, "a*": 3, "b*": 6, "C*": 6}, "sunlight_absorbed_by_an_opaque_piece_percent": 47, "daylight_through_a_10_nm_film_percent": 31, "width_of_hyperbolic_range_eV": 0.0, "absorption_of_a_small_sphere_in_water_um2_per_um3": {"400 to 700 nm": 19, "700 to 1350 nm": 5.4}, "mean_interband_ε2_from_800_to_2500_nm": 27}, "ground_state": {"method": "r²SCAN", "program": "dft", "energy_above_hull_meV_per_atom": 65, "magnetic_order": "none"}, "notes_on_the_results": {"notes": ["The free electrons' plasma energy is 4.05 eV (3.7 across c and 4.7 along c). The plasmon is given for light polarised along c, where the crystal conducts best. That polarisation's ε₁ first rises through zero at 2.84 eV, but with an ε₂ of 6.7 that is too damped to count as a plasmon. The lowest zero that is sharp, or has little loss, is the plasmon at 15.04 eV.", "Up to 8 eV, the mean ε₂ of the transitions between bands has local peaks of 35 at 0.8 eV and 13 at 3.9 eV. For light polarised along c, the ε₂ of the transitions between bands is already over 1 at 0.3 eV, the lowest energy that is looked at, so no onset is given. A clear window, in which it stays under 1 just above the plasmon, is looked for only where the plasmon lies under 5 eV.", "At 633 nm, by axis, ε is 2.3 + 22i across c and −5.3 + 11i along c. Depending on the polarisation, it reflects 54% across c and 56% along c, a contrast of 3 points by the unrounded values.", "The absorption of a small sphere of it in water has no strong, clear peak between 0.5 and 5 eV, but rises to 60 μm² per μm³ by 5 eV. The sphere's plasmon needs ε₁ near −3.5 and a small ε₂.", "From 0.70 eV to 2.83 eV, ε₁ is negative for one polarisation and positive for another, and that is the widest of several such stretches. But to count as hyperbolic it has to be larger in size than ε₂ in both, and no such range is 0.05 eV wide. Within that stretch it comes nearest at 1.64 eV, where ε is 9.5 + 18i across c and −12 + 16i along c.", "The remaining notes are on the crystal's structure and ground state.", "The crystal lies 65 meV per atom above another structure of this formula, one built by analogy with a form of CeIrPtGe₂, in space group P4/nmm."]}, "run_times": {"this_property": ["r²SCAN single point with independent-particle optics (5 atoms, 800 k-points, 400-point k-mesh for the optics, 80 bands, k·p interpolation between the k-points): 85 s on 4 vCPUs (Intel Xeon)."]}}